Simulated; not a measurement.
{"formula": "Nb2VRu", "space_group": "P4/mmm", "property": "relaxed structure and formation energy", "method": {"name": "r²SCAN", "program": "dft", "known_error": "On alloys and other crystals with few anions or none in our tests, it missed measured formation enthalpies by 0.05 eV per atom and volumes by 1.5% on average. Its competing phases and elements may have used any of our builds. Put on one zero, their energies agreed within 0.13 meV per atom in nine of ten, but about one magnetic run in fifty ended in another state."}, "notes": ["A learned potential took the relaxation's first steps, and DFT finished it. No distortion of lower symmetry was looked for, except any that an order of spins or orbitals brings, so the crystal may be unstable against one.", "The hull is built from a list of measured and predicted phases of these elements, in the same method. Most of those were relaxed by a learned potential and then loosely by DFT, which in a few left the potential's cell as it was.", "In our tests the cohesive energies of 22 transition metals missed by 0.4 eV per atom on average, and a compound carries its elements' errors in proportion.", "The states at the Fermi level are averaged over about 0.1 eV.", "The formation energy is relative to bcc Nb, bcc V and hcp Ru."], "structure": {"cell": {"a": 3.14, "c": 6.35}, "sites": [["Nb", "2g", 0, 0, 0.2461], ["V", "1c", 0.5, 0.5, 0], ["Ru", "1d", 0.5, 0.5, 0.5]], "relaxed_in": "r²SCAN", "before_relaxation": {"source": "a calculated one from the Alexandria database", "space_group": "P4/mmm", "cell": {"a": 3.158, "c": 6.394}, "sites": [["Nb", "2g", 0, 0, 0.245], ["V", "1c", 0.5, 0.5, 0], ["Ru", "1d", 0.5, 0.5, 0.5]]}}, "values": {"formation_energy_eV_per_atom": -0.253, "energy_above_hull_meV_per_atom": 25, "cohesive_energy_eV_per_atom": 6.21, "band_gap_eV": 0.0, "states_at_fermi_level_per_eV_per_atom": 0.56, "unenhanced_sommerfeld_coefficient_mJ_per_K2_per_mol_of_atoms": 1.31, "density_g_per_cm3": 8.96, "volume_Å3_per_atom": 15.66, "magnetic_order": "none", "dimensions_of_bonding": 3, "is_polar": false, "nearest_neighbours_Å": {"Nb–V": 2.72, "Nb–Ru": 2.74}, "neighbours": {"Nb": "4 V at 2.72 Å, 4 Ru at 2.74 Å and 6 Nb (1 at 3.13, 4 at 3.14 and 1 at 3.22 Å)", "V": "8 Nb at 2.72 Å, 4 V at 3.14 Å and 2 Ru at 3.18 Å", "Ru": "8 Nb at 2.74 Å, 4 Ru at 3.14 Å and 2 V at 3.18 Å"}, "lowest_mixture_of_other_formulas": [{"formula": "Nb3Ru", "space_group": "P4/mmm", "share_of_atoms": 0.615, "formation_energy_eV_per_atom": -0.247, "structure_is_from": "OQMD"}, {"formula": "V5Ru2", "space_group": "C2/m", "share_of_atoms": 0.269, "formation_energy_eV_per_atom": -0.361, "structure_is_by_analogy": true}, {"formula": "Nb2V3Ru", "space_group": "R-3m", "share_of_atoms": 0.115, "formation_energy_eV_per_atom": -0.246, "structure_is_by_analogy": true}], "energy_above_that_mixture_meV_per_atom": 25}, "notes_on_the_results": {"notes": ["Another structure of this formula, one built by analogy with a form of Ta₂VRu, in space group Fm-3m, lies 15 meV per atom above the crystal.", "Weak moments appear on a coarse mesh of k-points, but not on the finest."]}, "run_times": {"relaxation_and_ground_state": ["The learned potential PET-OMat, first guess at the structure, which DFT may not use (4 atoms): 8 s on 4 vCPUs (Intel Xeon).", "r²SCAN single point, 13 runs: from 5 s (4 atoms, 150 k-points, spin-polarised) to 23 s (8 atoms, 256 k-points, spin-polarised, light settings) on 4 vCPUs, summing to 2.5 min.", "r²SCAN relaxation, 2 runs (4 atoms, 576 k-points, spin-polarised, 5 steps): 12 to 15 s each on 4 vCPUs (AMD EPYC).", "r²SCAN relaxation, 2 runs (4 atoms, 3,388 k-points, spin-polarised): 16 s (5 steps) and 19 s (6 steps) on 16 vCPUs (AMD EPYC).", "r²SCAN single point with band energies (4 atoms, 726 k-points, bands at 306 k-points): 9 s on 4 vCPUs (AMD EPYC).", "Together these used 22 vCPU-minutes."]}}